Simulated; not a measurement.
{"formula": "K2PdP2", "space_group": "Cmcm", "property": "Bader charges", "method": {"name": "r²SCAN+rVV10, with Bader's analysis of the density", "program": "our DFT code", "known_error": "In our tests on over 100 crystals, our DFT code's and VASP's mean charges of an element differed by 0.01 e in the median, and by about 0.3 e at most, in perchlorates, where our DFT code's match a calculation with all the electrons."}, "notes": ["A Bader charge is not an oxidation state: in a salt it's usually smaller, and in an alloy it also counts how the atoms share the space.", "Our own script averages the atoms' charges, and gives any maximum of the density on a bond between two like atoms of a non-metal or metalloid to those atoms."], "caution": "The crystal's structure or ground state is in some doubt; see the notes after the results.", "values": {"mean_charges_e": {"K": 0.78, "Pd": -0.23, "P": -0.66}, "mean_basin_volumes_Å3": {"K": 22.2, "Pd": 21.3, "P": 31.4}}, "structure": {"cell": {"a": 6.281, "b": 14.015, "c": 5.838}, "sites": [["K", "4c", 0, 0.2098, 0.25], ["K", "4c", 0, 0.5797, 0.25], ["Pd", "4a", 0, 0, 0], ["P", "8g", 0.1726, 0.8876, 0.25]], "relaxed_in": "r²SCAN+rVV10", "starting_structure": "a calculated one from the Materials Project"}, "ground_state": {"method": "r²SCAN+rVV10", "program": "our DFT code", "energy_above_hull_meV_per_atom": 0, "magnetic_order": "none"}, "notes_on_the_results": {"notes": ["The remaining notes are on the crystal's structure and ground state.", "At its size, the gap in r²SCAN+rVV10 is typically 20 to 40% too narrow, by our tests, and can be under half the real one."]}, "run_times": {"this_property": ["Our DFT code, r²SCAN+rVV10 single point with Bader charges (10 atoms, 160 k-points): 19 s on 4 vCPUs (AMD EPYC)."]}}